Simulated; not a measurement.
{"formula": "C12H26Br2CaN6O8", "space_group": "P-1", "property": "refractive index and optical absorption", "method": {"name": "r²SCAN+rVV10 by independent particles, moved to HSE06's gap, without excitons, local fields, phonons or spin–orbit coupling", "program": "dft", "known_error": "In our tests on 54 crystals with direct gaps over 1.2 eV, it missed the refractive index measured below the gap by 3% on average, while Abbe numbers were about a quarter too high, and absorption near the edge was often only half the measured."}, "notes": ["Local fields would lower the index and the absorption most for light polarised perpendicular to its chains.", "Coordinates of k are in the reciprocal axes of the conventional cell.", "The remaining notes are on the crystal's structure and ground state.", "The gap in r²SCAN+rVV10 is typically 20 to 30% too narrow, by our tests."], "structure": {"cell": {"a": 4.792, "b": 9.822, "c": 11.774, "alpha": 94.81, "beta": 97.2, "gamma": 101.99}, "sites": [["Ca", "1a", 0, 0, 0], ["C", "2i", 0.1214, 0.3221, 0.4648], ["C", "2i", 0.1635, 0.7241, 0.7012], ["C", "2i", 0.2793, 0.8083, 0.6242], ["C", "2i", 0.4384, 0.0579, 0.8152], ["C", "2i", 0.4479, 0.0825, 0.356], ["C", "2i", 0.4794, 0.9371, 0.306], ["O", "2i", 0.2067, 0.2346, 0.0687], ["O", "2i", 0.1732, 0.0282, 0.8223], ["O", "2i", 0.2382, 0.6215, 0.9613], ["O", "2i", 0.3633, 0.9218, 0.1016], ["N", "2i", 0.0897, 0.3571, 0.3564], ["N", "2i", 0.0981, 0.7784, 0.5203], ["N", "2i", 0.1989, 0.8372, 0.3004], ["H", "2i", 0.0388, 0.8756, 0.2538], ["H", "2i", 0.079, 0.2999, 0.0601], ["H", "2i", 0.1508, 0.8202, 0.3847], ["H", "2i", 0.2309, 0.4287, 0.3213], ["H", "2i", 0.2096, 0.7422, 0.2595], ["H", "2i", 0.2941, 0.6065, 0.0415], ["H", "2i", 0.2381, 0.7161, 0.7899], ["H", "2i", 0.3006, 0.3713, 0.5305], ["H", "2i", 0.2855, 0.1149, 0.2969], ["H", "2i", 0.3977, 0.284, 0.0564], ["H", "2i", 0.2471, 0.536, 0.9146], ["H", "2i", 0.3612, 0.0706, 0.4372], ["H", "2i", 0.3582, 0.0999, 0.6386], ["Br", "2i", 0.4581, 0.4089, 0.7783]], "relaxed_in": "r²SCAN+rVV10", "starting_structure": "a measured one from the Crystallography Open Database"}, "values": {"refractive_index_at_long_wavelengths": 1.64, "electronic_permittivity": 2.69, "refractive_index_at_589_nm": 1.66, "refractive_index_at_589_nm_by_polarisation": {"at 29° from b": 1.57, "at 33° from c": 1.69, "at 42° from a": 1.72}, "birefringence_at_long_wavelengths": 0.14, "birefringence_at_589_nm": 0.151, "abbe_number": 43, "onset_of_direct_absorption_at_1_per_μm_eV": 5.69, "onset_above_band_gap_eV": 0.16, "onset_of_direct_absorption_at_10_per_μm_eV": 6.05, "direct_absorption_at_589_nm_per_μm": 0, "efficiency_of_an_ideal_solar_cell_0.5_μm_thick_by_direct_absorption_percent": 0.0}, "ground_state": {"method": "r²SCAN+rVV10", "program": "dft", "energy_above_hull_meV_per_atom": 115, "magnetic_order": "none"}, "notes_on_the_results": {"notes": ["Every transition is moved up by 0.95 eV, which makes the least direct gap 5.65 eV, as in HSE06. The band gap in HSE06 is 5.53 eV, and without phonons nothing is absorbed between the two.", "The transition across r²SCAN+rVV10's least direct gap, at the zone-boundary point k = (−0.5, 0.5, 0.5), is weak: its Kane energy 2|p|²/m is 0.19 eV, as a mean over polarisations. The first transition at that point whose mean Kane energy is 1 eV or more lies 0.57 eV higher.", "Some polarisation reaches 1 per μm at 5.65 eV, and at 6.06 eV all of them do, a spread of 0.41 eV. The first polarisation lies at 44° from c and the last at 44° from a, 84° apart.", "Up to 13 eV, the mean ε₂, smoothed, has 5 peaks, of which the lowest in energy and the most prominent are 1.5 at 6.2 eV, 1.7 at 7.1 eV, 2.7 at 7.8 eV and 2.4 at 9.9 eV.", "The onsets share the error of HSE06's gap. In our tests on crystals other than halides to which it gave 4 to 6 eV, HSE06 missed 14 measured band gaps by 0.4 eV on average, nearly always too narrow, and 28 edges of absorption by as much, either way."]}, "run_times": {"this_property": ["HSE06 single point with band energies (55 atoms, 12 k-points, bands at 5 k-points): 55 s on 16 vCPUs (AMD EPYC).", "r²SCAN+rVV10 single point with independent-particle optics, 2 runs (55 atoms, 36 k-points): 39 s (1 k-point for the optics, 94 empty bands) and 5.9 min (136 empty bands) on 16 vCPUs (AMD EPYC).", "Together these used 2.0 vCPU-hours."]}}